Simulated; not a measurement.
{"step": "NbH2* → NbH* + H*", "face": "NbSi₂(10-12)", "about": "Part of a network of reactions for the thermal atomic layer deposition of NbSi2 on itself. The slab was cut from the crystal at rev-vdW-DF2's lattice (a = 4.810, c = 6.607 Å), and is 7.6 Å thick, with its lowest 52% of atoms held and Si outermost. In rev-vdW-DF2 it had the lowest surface energy, by only 1 to 3%, of 24 endings of 6 low-index faces that aren't polar, each in its smallest cell, at chemical potentials midway between those of the film's equilibria with its two neighbouring solids. In rev-vdW-DF2's tests of this slab with Cl, CO and an adatom, a finer k-mesh than the energies' moved an energy of adsorption by up to 0.006 eV (0.5%), a wider cell (where the site was the same) by 0.01 eV (1.0%), and more held layers by 0.03 eV (2.5%), where the percentages are of those energies' mean size.", "method": "Plane-wave PAW DFT in our DFT code. rev-vdW-DF2 made the structures and vibrations, from starts that learned potentials proposed, and r²SCAN+rVV10, optB88-vdW and RPBE are single points on those structures. optB88-vdW is close kin to rev-vdW-DF2, so their agreement shows little, and RPBE has no dispersion, so it binds large fragments too weakly. A star marks what is adsorbed. Each fragment is alone in its cell on a clean face, where a film that grows is crowded and rough. Energies are electronic, with no zero-point energy unless they say so. The slab is Nb27Si60, with its lowest 45 atoms held, in a cell of 1.53 nm² by 22.5 Å, with a dipole correction. Its k-mesh is 2×2 shifted for structures and 3×3 shifted for energies, which are extrapolated from a Gaussian smearing of 0.2 eV. Each energy had a search for lower electronic states. rev-vdW-DF2's also tested for a magnet, and the other methods have spin only where it found one. Wavenumbers are with the slab held still, so by the reduced mass the stretch of a bond to one of its atoms is too low, by up to about half where that atom is much the lighter. Reactants and products are each at their lowest found, and apart, from runs that aren't among those timed here. Atoms count as bonded within 1.22 times the sum of their covalent radii plus 0.1 Å, and hollows of different stacking aren't told apart.", "search": "The learned potential PET-MAD began 18 scans and 40 guesses with the bonds half made, and refined the lowest, which it also tried at 24 other places. Another learned potential climbed from 32 copies of the lowest tops. DFT tried 3 of the lowest paths, and a lower one may exist. Moves between sites and conformers are taken to be faster than the step. One calculator jumped between all these structures, which is the likely cause of any warning on its trajectory's energy.", "known_errors": ["Against 15 barriers of small molecules on Ru, Rh, Ir and NiAl, derived from measurements (three are those of functionals that match molecular beams, one of them RPBE), the mean absolute error was 0.41 eV (46% of the mean size) in rev-vdW-DF2, 0.50 (55%) in r²SCAN+rVV10, 0.35 (39%) in optB88-vdW and 0.16 (18%) in RPBE. On average rev-vdW-DF2 put the 7 from the gas 0.56 eV (77%) too low, the 5 splittings on the surface 0.29 eV (31%) too low and the 3 recombinations 0.28 eV (22%) too high. In rev-vdW-DF2, 29 differences between them of over 0.2 eV (0.87 on average) were 58% off, and 86% had the right sign. So rev-vdW-DF2 missed our pass mark (0.2 eV and 25%, with differences under 50% off and 85% right in sign). RPBE met it. Trends between faces are barely tested. No measured case had a halogen, a precursor or a large ligand, or was on Mo or a silicide.", "In all 26 whole reactions that were checked against tabulated enthalpies (of metal halides, carbonyls and RuO₄), all four methods put the way from the gaseous precursor to the film too far uphill, by a mean 1.6 to 1.9 eV a molecule (47% to 57% of the mean size). Their spread doesn't show this error, and how it's shared among the steps is unknown.", "A random 162 steps were searched again on PET-MAD alone, about three times as hard and from another seed. In rev-vdW-DF2 its top was over 0.1 eV lower (about 14% of a typical barrier) in 24, and that much higher in 11. Only 10 of the lower ones were converged saddles that lead to the products, and those were at most 0.5 eV lower.", "As a test of the program alone, VASP made r²SCAN+rVV10 single points on the same structures for 1099 steps of smaller fragments without spin. Its barriers differed from our DFT code's by a mean 0.004 eV (0.6% of their mean size), and by at most 0.03."], "outcome": "The top is a saddle that was converged on DFT's forces, with a negative curvature along its mode. DFT relaxations from its two sides gave the structures before and after it. Those could stop at 0.05 eV/Å, so either may be a shelf and no true minimum.", "top_above_the_reactants_eV": {"rev-vdW-DF2": 0.46, "r²SCAN+rVV10": 0.49, "optB88-vdW": 0.47, "RPBE": 0.43, "range": "0.06 eV, 13% of their mean size (0.03 eV without RPBE)"}, "reaction_energy_eV": {"rev-vdW-DF2": 0.04, "r²SCAN+rVV10": 0.0, "optB88-vdW": 0.05, "RPBE": 0.03, "range": "0.05 eV, of values near zero (0.05 eV without RPBE)", "signs": "too near zero to tell"}, "rates": {"about": "By transition-state theory, at kT/h over the highest in free energy of the top and the two sides, with no tunnelling, diffusion or count of equivalent paths. Where two fragments meet, a constant is per site, and is to be multiplied by both coverages. The adsorbate's atoms vibrate harmonically on a rigid slab, with imaginary modes and those under 50 cm⁻¹ raised to that, which understates the entropy of what is loosely bound.", "°C": [200, 300, 400], "forward": {"rev-vdW-DF2_zero_point_change_to_the_top_eV": -0.05, "rev-vdW-DF2_prefactor_over_the_top_at_300_°C_per_s": "9.8e+12", "log10_rate_constant_per_s": {"rev-vdW-DF2": [8.6, 9.4, 10.0], "r²SCAN+rVV10": [8.3, 9.1, 9.7], "optB88-vdW": [8.5, 9.3, 9.9], "RPBE": [8.9, 9.7, 10.2], "range": [0.6, 0.6, 0.5], "range_without_RPBE": [0.3, 0.3, 0.3]}}, "backward": {"rev-vdW-DF2_zero_point_change_to_the_top_eV": -0.06, "rev-vdW-DF2_prefactor_over_the_top_at_300_°C_per_s": "9.2e+12", "log10_rate_constant_per_s": {"rev-vdW-DF2": [9.1, 9.8, 10.3], "r²SCAN+rVV10": [8.3, 9.2, 9.8], "optB88-vdW": [9.1, 9.8, 10.3], "RPBE": [9.3, 10.0, 10.5], "range": [1.0, 0.8, 0.7], "range_without_RPBE": [0.8, 0.6, 0.5]}}}, "in_rev-vdW-DF2": {"apart": {"NbH2*": "Nb to 3 Nb and 3 Si; H to 2 Nb; H to 1 Nb", "NbH*": "Nb to 3 Nb and 3 Si; H to 2 Nb", "H*": "H to 1 Nb and 1 Si"}, "along_the_path": {"before": {"eV_against_the_top_on_the_structures_mesh": -0.46, "parting_Nb1–H3_Å": 1.93, "bonded": "Nb to 3 Nb and 3 Si; H to 2 Nb; H to 1 Nb"}, "top": {"eV_against_the_top_on_the_structures_mesh": 0.0, "parting_Nb1–H3_Å": 2.74, "bonded": "Nb to 3 Nb and 3 Si; H to 2 Nb; H to 1 Nb and 1 Si"}, "after": {"eV_against_the_top_on_the_structures_mesh": -0.06, "parting_Nb1–H3_Å": 3.49, "bonded": "Nb to 3 Nb and 3 Si; H to 2 Nb; H to 1 Nb and 1 Si"}}, "at_the_top": {"bonds_to_the_slab_Å": {"Nb1–Si(s)": [2.54, 2.54, 2.61], "Nb1–Nb(s)": [2.69, 2.92, 3.22], "H2–Nb(s)": [1.96, 2.19], "H3–Si(s)": [1.82], "H3–Nb(s)": [1.94]}, "own_bonds_Å": {"Nb1–H2": 2.1}, "bader_charge_e": -0.29, "bader_charges_e": {"Nb1": 0.71, "H2": -0.51, "H3": -0.5}, "work_function_eV": {"clean": 4.98, "with_it": 4.62}, "d_band_centre_of_the_bonded_atoms_when_clean_eV": 0.61, "largest_move_of_a_slab_atom_Å": 1.35, "wavenumbers_cm-1": "442i 137 169 192 597 745 855 1202 1257", "structure_Å": "Nb1 0.00 0.00 0.38; H2 -0.40 2.00 -0.13; H3 2.67 -0.12 0.98; Si(s) 0.30 -0.71 -2.04; Nb(s) -2.07 -1.88 -1.22; Nb(s) 1.16 1.75 -1.29; Nb(s) 2.48 -1.16 -0.65; Si(s) -2.54 0.37 -0.08; Si(s) 0.16 -2.52 0.12; Nb(s) -1.88 2.81 -1.50; Si(s) 3.41 1.26 0.06"}}, "doubts": ["Some of these results are doubtful; see the notes after them."], "notes_on_the_results": {"doubts": ["NbH2* moves an atom of the slab by 1.43 Å, so it doesn't simply lie on the face as that was cut.", "NbH* moves an atom of the slab by 1.43 Å, so it doesn't simply lie on the face as that was cut.", "The top moves an atom of the slab by 1.35 Å, so it doesn't simply lie on the face as that was cut."]}, "run_times": ["a search for a fragment's poses with the learned potential PET-MAD (90 atoms): 176 s on 16 vCPUs (AMD EPYC).", "a search for a step's saddles with the learned potential PET-MAD (90 atoms): 627 s on 16 vCPUs (AMD EPYC).", "rev-vdW-DF2 search for a saddle and its ends in our DFT code, with the learned potential PET-MAD choosing the steps, 2 runs (90 atoms): 291 to 919 s each on 16 vCPUs (AMD EPYC, Intel Xeon).", "rev-vdW-DF2 relaxation of a slab in our DFT code (87 atoms): 33 s on 16 vCPUs (AMD EPYC).", "rev-vdW-DF2 single point on a slab in our DFT code, with a search for lower electronic states, 3 runs (87 to 90 atoms): 16 to 177 s each on 16 vCPUs (AMD EPYC).", "r²SCAN+rVV10 single point on a slab in our DFT code, with a search for lower electronic states, 2 runs (87 to 90 atoms): 126 to 349 s each on 16 vCPUs (AMD EPYC, Intel Xeon).", "optB88-vdW single point on a slab in our DFT code, with a search for lower electronic states, 2 runs (87 to 90 atoms): 36 to 67 s each on 16 vCPUs (AMD EPYC).", "RPBE single point on a slab in our DFT code, with a search for lower electronic states, 2 runs (87 to 90 atoms): 31 to 83 s each on 16 vCPUs (AMD EPYC, Intel Xeon).", "searches for saddles and their ends with a learned potential, and not DFT (90 atoms): 33 s on one shared H100.", "rev-vdW-DF2 force constants of an adsorbate by finite differences in our DFT code (90 atoms): 182 s on 16 vCPUs (AMD EPYC)."]}